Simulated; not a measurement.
{"formula": "MgCd4S5", "space_group": "R3m", "property": "point defect", "of": {"defect": "interstitial Cd"}, "method": {"name": "r²SCAN+rVV10 supercell at one k-point, searched from several starting structures in PBEsol, corrected for its size, and set against HSE06's band edges", "program": "VASP 6.6.1, with our DFT code for the band edges and the permittivity, and pydefect 0.10.1 for the correction", "known_error": "This sort of defect wasn't checked systematically, but donors' levels deeper than 0.1 eV were 0.4 eV from measured ones on average, and anion vacancies' 0.6 eV; formation energies were 0.5 eV off for Schottky and Frenkel pairs, nearly all in halides, and a like calculation of neutral oxygen vacancies was 0.8 eV off."}, "notes": ["Charges from +2 to 0 were calculated, in a supercell of 70 atoms whose images lie 10.9 Å apart. There, at one mean-value k-point, away from Γ, VASP relaxed 18 defect structures with PBEsol, and then, with r²SCAN+rVV10, the best at each charge that the defect held. A relaxation stops, often at its first step in the second functional, once it is predicted to gain under 4 meV more in the first or 8 meV in the second, and that gain is counted. One that runs out of steps may have up to 50 meV left. The size correction (after Kumagai and Oba) uses a static permittivity of 8.2 to 8.3 by axis.", "Only its likeliest places were calculated, so a lower one may have been missed. Only the nearest neighbours are listed, so longer bonds may be left out.", "The remaining notes are on the crystal's structure and ground state.", "The gap in r²SCAN+rVV10 is typically 20 to 30% too narrow, by our tests."], "structure": {"cell": {"a": 4.108, "c": 50.325}, "sites": [["Mg", "3a", 0, 0, 0], ["Cd", "3a", 0, 0, 0.2], ["Cd", "3a", 0, 0, 0.398], ["Cd", "3a", 0, 0, 0.6008], ["Cd", "3a", 0, 0, 0.7991], ["S", "3a", 0, 0, 0.1497], ["S", "3a", 0, 0, 0.3476], ["S", "3a", 0, 0, 0.5506], ["S", "3a", 0, 0, 0.7488], ["S", "3a", 0, 0, 0.9515]], "relaxed_in": "r²SCAN+rVV10", "starting_structure": "a calculated one from the Alexandria database"}, "values": {"host_band_gap_eV": 2.39, "stable_charges": [2, 1, 0], "further_charges_may_be_stable": true, "transition_levels": [{"charges": "+2/+1", "above_valence_band_eV": 2.24, "below_conduction_band_eV": 0.15, "kind": "shallow donor"}, {"charges": "+1/0", "above_valence_band_eV": 2.35, "below_conduction_band_eV": 0.04, "kind": "shallow donor"}], "formation_energy_with_fermi_level_at_valence_band_top_eV": {"+2": -1.77, "+1": 0.47, "0": 2.81}, "formation_energy_with_fermi_level_in_mid_gap_eV": 0.61, "growth_for_these_energies": {"favours_the_defect": "most", "chemical_potentials_from_elements_at_0_K_eV": {"Cd": 0.0}, "in_equilibrium_with": ["the phases into which the crystal would decompose, in its place", "elemental Cd"]}, "opposite_growth": {"chemical_potentials_from_elements_at_0_K_eV": {"Cd": -1.56}, "in_equilibrium_with": ["the phases into which the crystal would decompose, in its place", "solid CdS from the Materials Project", "solid MgS₂ (structure by analogy)"], "adds_to_formation_energy_eV": 1.56}}, "ground_state": {"method": "r²SCAN+rVV10", "program": "our DFT code", "energy_above_hull_meV_per_atom": 16, "magnetic_order": "none"}, "notes_on_the_results": {"notes": ["Aligned by the mean electrostatic potential, HSE06's valence-band top lies 0.38 eV below r²SCAN+rVV10's, and its conduction-band bottom 0.24 eV above r²SCAN+rVV10's, whose gap is 1.77 eV with the supercell's settings. Unless it is said below, a deep level stays put while those edges move, so its depth changes by that edge's shift.", "The level (+2/+1) is shallow: no deeper state of its electron was found by a search that began in PBEsol, and a hydrogen-like model with a calculated band mass of 0.19 free-electron masses binds it by roughly 0.15 eV. The level (+1/0) is shallow: no deeper state of its electron was found by a search that began in PBEsol, and a hydrogen-like model with a calculated band mass of 0.19 free-electron masses binds it by roughly 0.038 eV.", "At a charge of +2, it has 4 S at 2.50 to 2.70 Å, and one Mg atom has moved 2.9 Å away from it.", "At a charge of 0 it or the atoms near it can rearrange, but the best such structure that was found misses being stable by 0.53 eV where it comes nearest: it has 4 S at 2.79 to 2.82 Å, 3 Cd at 2.86 Å and 3 Mg at 3.00 Å.", "These energies put the crystal 16 meV per atom above its competing phases of other formulas, which is within the functional's error, so it is taken as level with them, which narrows the chemical potentials' range or fixes them.", "No run was made at a negative charge, since the search stops where PBEsol shows no level of the defect's own for more electrons, so such a state isn't ruled out. At charges of +2 and 0, eight of the structures began with this Cd exchanged with a nearby Mg, or in a further void, between cations. Low-lying results were relaxed at neighbouring charges too. The promising ones were relaxed with r²SCAN+rVV10 too, and were to count only where they lay over 0.05 eV below the best other structure. In VASP's runs with r²SCAN+rVV10, those led to a lower structure than the rest of the search did, by 0.46 eV at +2. At +2 this Cd has taken the place of one Mg, and lies 0.24 Å from that site. So the defect is there really Cd on Mg's site, with an interstitial Mg 3.14 Å away. At +2 that Mg has 4 S at 2.41 Å. No barrier between the forms was calculated, so a higher one may persist, with other levels. With a shallow or a trapped carrier, the defect keeps the form that it has at the charge which binds that carrier. The distortions that might trap a carrier at +2 were sought only on the Cd and the atoms nearest it, which needn't include the displaced Mg. Once this Cd has the site of one Mg, and that atom lies about 4.5 Å away or more, the two are taken as separate defects, and aren't counted here. Those may together cost less.", "Where this defect's charge is +2, an atom has left its site, or a carrier lies some way off, so the defect has no clear centre. The size correction's point charge is then put at whichever of several places, among the defect's parts, makes the correction largest. One point charge describes so extended a defect only roughly, so that energy and its levels are less sure.", "With the Fermi level less than 0.89 eV above the valence-band top its energy is below zero, so it would form until it had pushed the Fermi level back."]}, "run_times": {"this_property": ["Our DFT code, r²SCAN single point, 2 runs (10 atoms): 7 s (49 k-points) and 14 s (196 k-points) on 4 vCPUs (AMD EPYC).", "Our DFT code, r²SCAN single point with band energies, 3 runs (10 atoms): from 8 s (49 k-points, bands at 3 k-points) to 14 s (49 k-points, bands at 28 k-points) on 4 vCPUs (AMD EPYC), summing to 35 s.", "Our DFT code, HSE06 single point (10 atoms, 49 k-points): 30 s on 16 vCPUs (AMD EPYC).", "Our DFT code, r²SCAN DFPT Γ-point phonons, permittivity and Born charges with their ground state (10 atoms, 100 k-points, further k-points of its own for the field's response): 67 s on 16 vCPUs (AMD EPYC).", "pydefect, finite-size charge corrections, 22 runs: 2 to 7 s each on 4 vCPUs, summing to 64 s.", "Its runs, timed or not, include those on the perfect crystal, and any on an element, but not those behind its hull of competing phases."]}}